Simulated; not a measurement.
{"formula": "Pb", "space_group": "P6_3/mmc", "property": "relaxed structure and formation energy", "method": {"name": "r²SCAN", "program": "dft", "known_error": "On elements in our tests, it missed measured volumes by 1.5% on average. Its competing phases and elements may have used one too. Put on one zero, their energies agreed within 0.13 meV per atom in nine of ten, but about one magnetic run in fifty ended in another state."}, "notes": ["A learned potential took the relaxation's first steps, and DFT finished it. No distortion of lower symmetry was looked for, except any that an order of spins or orbitals brings, so the crystal may be unstable against one.", "The values with spin–orbit coupling rest on a further run, with no atom moved. All the others leave it out.", "The hull is built from a list of measured and predicted phases of these elements, in the same method. Most of those were relaxed by a learned potential and then loosely by DFT, which in a few left the potential's cell as it was.", "Without spin–orbit coupling, which lowers free atoms of Tl, Pb, Bi and Po, the cohesive energy is too high.", "The states at the Fermi level are averaged over about 0.1 eV.", "The formation energy is relative to fcc Pb.", "The relaxed crystal is itself among the listed phases, one from the Materials Project."], "structure": {"cell": {"a": 3.514, "c": 5.785}, "sites": [["Pb", "2c", "1/3", "2/3", 0.25]], "relaxed_in": "r²SCAN", "before_relaxation": {"source": "a calculated one from the Materials Project", "space_group": "P6_3/mmc", "cell": {"a": 3.472, "c": 5.997}, "sites": [["Pb", "2c", "1/3", "2/3", 0.25]]}}, "values": {"formation_energy_eV_per_atom": 0.015, "energy_above_hull_meV_per_atom": 16, "cohesive_energy_eV_per_atom": 2.8, "band_gap_eV": 0.0, "states_at_fermi_level_per_eV_per_atom": 0.52, "unenhanced_sommerfeld_coefficient_mJ_per_K2_per_mol_of_atoms": 1.21, "density_g_per_cm3": 11.12, "volume_Å3_per_atom": 30.94, "magnetic_order": "none", "formation_energy_with_spin_orbit_eV_per_atom": 0.009, "band_gap_with_spin_orbit_eV": 0.0, "states_at_fermi_level_with_spin_orbit_per_eV_per_atom": 0.64, "dimensions_of_bonding": 3, "is_polar": false, "nearest_neighbours_Å": {"Pb–Pb": 3.51}, "neighbours": {"Pb": "12 Pb (6 at 3.51 and 6 at 3.53 Å) [anticuboctahedron]"}}, "measured": ["Measured on Pb (α, A1, Fm-3m): Sommerfeld coefficient 3.1 mJ/(K²·mol of atoms).", "Measured on Pb (fcc, Fm-3m): Sommerfeld coefficient 3 mJ/(K²·mol of atoms).", "Measured on Pb (fcc, Fm-3m): Sommerfeld coefficient 3.14 mJ/(K²·mol of atoms).", "Measured on Pb (Fm-3m): band gap 0 eV (a metal, no gap).", "Measured on Pb (Fm-3m): cohesive energy 195.1 kJ/mol (298 K, atomization enthalpy of standard state).", "Measured on Pb (Fm-3m): cohesive energy 2.04 eV per atom (sublimation energy).", "Measured on Pb (Fm-3m): cohesive energy 2.03 eV per atom (0 K).", "Measured on Pb (fcc, Fm-3m): density 11.4 g/cm³ (298 K).", "Measured on Pb (Fm-3m): density 11.34 g/cm³ (at STP).", "Measured: volume 29.31 Å³/atom (diffraction)."], "notes_on_the_results": {"notes": ["The crystal lies 16 meV per atom above another structure of this formula, a measured one (COD 1531228) in space group Fm-3m. That structure has a formation energy of −0.001 eV per atom and 31.0 Å³ per atom, and is listed with 1 atom in its primitive cell. On its own mesh of k-points, that structure's gap is zero in r²SCAN.", "No moments survive from a start with parallel spins."]}, "run_times": {"relaxation_and_ground_state": ["r²SCAN single point (2 atoms, 196 k-points, spin-polarised): 6 s on 4 vCPUs (AMD EPYC).", "r²SCAN relaxation, 2 runs (2 atoms): 12 s (1,764 k-points, 6 steps) and 20 s (3,971 k-points, 7 steps) on 4 vCPUs (AMD EPYC).", "r²SCAN single point with band energies (2 atoms, 847 k-points, bands at 300 k-points): 8 s on 4 vCPUs (AMD EPYC).", "r²SCAN single point with density of states (2 atoms, 2,560 k-points): 11 s on 4 vCPUs (AMD EPYC).", "r²SCAN+SOC single point with density of states (2 atoms, 2,560 k-points): 10 s on 16 vCPUs (AMD EPYC).", "Together these used 6.5 vCPU-minutes."]}}